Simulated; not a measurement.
{"formula": "BaCaNi", "space_group": "P2_1/m", "property": "relaxed structure and formation energy", "method": {"name": "r²SCAN+rVV10", "program": "dft", "known_error": "On layered crystals in our tests, it missed measured formation enthalpies by 0.08 eV per atom and volumes by 1.9% on average. Its competing phases and elements may have used any of our builds. Put on one zero, their energies agreed within 0.13 meV per atom in nine of ten, but about one magnetic run in fifty ended in another state."}, "notes": ["A learned potential took the relaxation's first steps, and DFT finished it. No distortion of lower symmetry was looked for, except any that an order of spins or orbitals brings, so the crystal may be unstable against one.", "The hull is built from a list of measured and predicted phases of these elements, in the same method. Most of those were relaxed by a learned potential and then loosely by DFT, which in a few left the potential's cell as it was.", "In our tests the cohesive energies of 22 transition metals missed by 0.4 eV per atom on average, and a compound carries its elements' errors in proportion.", "The states at the Fermi level are averaged over about 0.1 eV.", "Our list of phases has no other structure of this formula, so none was compared."], "caution": "Some of these results are doubtful; see the notes after them.", "values": {"formation_energy_eV_per_atom": 0.006, "energy_above_hull_meV_per_atom": 67, "cohesive_energy_eV_per_atom": 3.11, "band_gap_eV": 0.0, "states_at_fermi_level_per_eV_per_atom": 0.57, "unenhanced_sommerfeld_coefficient_mJ_per_K2_per_mol_of_atoms": 1.34, "density_g_per_cm3": 3.79, "volume_Å3_per_atom": 34.49, "magnetic_order": "none", "dimensions_of_bonding": 2, "is_polar": false, "nearest_neighbours_Å": {"Ni–Ni": 2.41, "Ca–Ni": 2.88, "Ba–Ni": 3.13}, "neighbours": {"Ba": "3 Ni (1 at 3.13 and 2 at 3.18 Å) and 5 Ca (2 at 3.89, 1 at 3.98 and 2 at 4.04 Å)", "Ca": "4 Ni (1 at 2.88, 2 at 2.94 and 1 at 3.46 Å), 2 Ca at 3.54 Å and 5 Ba (2 at 3.89, 1 at 3.98 and 2 at 4.04 Å)", "Ni": "2 Ni at 2.41 Å (119° apart), 4 Ca (1 at 2.88, 2 at 2.94 and 1 at 3.46 Å) and 3 Ba (1 at 3.13 and 2 at 3.18 Å)"}, "lowest_mixture_of_other_formulas": [{"formula": "Ca3Ni2", "space_group": "C2/m", "share_of_atoms": 0.417, "formation_energy_eV_per_atom": -0.078, "structure_is_from": "our own calculations"}, {"formula": "Ba", "share_of_atoms": 0.333}, {"formula": "CaNi2", "space_group": "Fd-3m", "share_of_atoms": 0.25, "formation_energy_eV_per_atom": -0.113, "structure_is_from": "the Materials Project"}], "energy_above_that_mixture_meV_per_atom": 67}, "structure": {"cell": {"a": 6.074, "b": 4.157, "c": 8.333, "beta": 100.35}, "sites": [["Ba", "2e", 0.2071, 0.25, 0.3182], ["Ca", "2e", 0.3216, 0.25, 0.8622], ["Ni", "2e", 0.8993, 0.25, 0.9744]], "relaxed_in": "r²SCAN+rVV10", "before_relaxation": {"source": "a calculated one from the Alexandria database", "space_group": "P2_1/m", "cell": {"a": 5.996, "b": 4.257, "c": 8.399, "beta": 99.83}, "sites": [["Ba", "2e", 0.2063, 0.25, 0.3207], ["Ca", "2e", 0.3256, 0.25, 0.864], ["Ni", "2e", 0.8919, 0.25, 0.9721]]}}, "notes_on_the_results": {"notes": ["In a separate calculation of its elastic constants at 0 K, a strain lowered the structure's energy, so it came out mechanically unstable. These values are for it undistorted.", "The strongest bonds, judged by their lengths, form layers, and the shortest contact between those is Ba–Ca at 4.46 Å.", "The formation energy is relative to bcc Ba, fcc Ca and ferromagnetic fcc Ni.", "The relaxed crystal is itself among the listed phases, one from Alexandria.", "No lower state came from starting with parallel or opposed spins."]}, "run_times": {"relaxation_and_ground_state": ["The learned potential PET-OMat, first guess at the structure, which DFT may not use (6 atoms): 7 s on 4 vCPUs (Intel Xeon).", "r²SCAN+rVV10 single point, 4 runs (6 atoms): from 10 s (168 k-points, light settings) to 42 s (48 k-points, spin-polarised) on 4 vCPUs (AMD EPYC), summing to 82 s.", "r²SCAN+rVV10 single point, 9 runs: from 12 s (6 atoms, 420 k-points) to 29 s (12 atoms, 84 k-points, spin-polarised, light settings) on 16 vCPUs (AMD EPYC), summing to 2.6 min.", "r²SCAN+rVV10 relaxation (6 atoms, 200 k-points, 5 steps): 11 s on 16 vCPUs (AMD EPYC).", "r²SCAN+rVV10 single point with band energies (6 atoms, 240 k-points, bands at 304 k-points): 17 s on 16 vCPUs (AMD EPYC).", "Together these used 55 vCPU-minutes."]}}